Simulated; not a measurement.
{"formula": "La2O3", "space_group": "R-3c", "property": "Seebeck coefficient against doping and temperature", "of": {"carriers": "holes"}, "method": {"name": "Boltzmann equation at a constant relaxation time, on r²SCAN's bands with spin–orbit coupling", "program": "The DFT code and BoltzTraP2 26.3.1", "known_error": "In our only tests with gaps over 1 eV in r²SCAN, on three oxides and TiCoSb, whose gaps reach 2.2 eV, it fell short of all 14 measured coefficients, typically by a third."}, "notes": ["BoltzTraP2 interpolated the bands from 206 k-points that symmetry leaves distinct, and misses further points near the edges by about 2 meV.", "Each mass is that of one parabolic band with as many holes and the same conductivity or Seebeck coefficient.", "The values without an axis are for grains of all orientations side by side.", "While one sign of carrier conducts, the coefficient depends on how the relaxation time changes with energy, and not on its length. The second set of values has scattering in proportion to the density of states, which in doped crystals missed measurements by more, nearly always falling short, and sometimes had the wrong sign.", "Doping only moves the Fermi level in the static crystal's bands, which is crude at 10²¹ per cm³. Phonon drag and polarons are left out, and whether the crystal can be so doped or so heated isn't calculated.", "The remaining notes are on the crystal's structure and ground state.", "The gap in r²SCAN is typically 20 to 30% too narrow, by our tests."], "caution": "Some of these results are doubtful; see the notes after them.", "values": {"net_doping_per_cm3": [1e+18, 1e+19, 1e+20, 1e+21], "seebeck_coefficient_microvolt_per_K": {"300 K": [739, 541, 345, 163], "600 K": [809, 611, 412, 216], "900 K": [840, 641, 443, 244]}, "seebeck_coefficient_with_scattering_by_density_of_states_microvolt_per_K": {"300 K": [663, 465, 271, 105], "600 K": [768, 570, 373, 185], "900 K": [814, 616, 418, 223]}, "seebeck_coefficient_by_axis_microvolt_per_K": {"a": {"300 K": [742, 544, 348, 164], "600 K": [809, 610, 412, 214], "900 K": [837, 639, 440, 241]}, "c": {"300 K": [727, 529, 333, 155], "600 K": [811, 613, 415, 221], "900 K": [850, 652, 453, 256]}}, "conductivity_over_relaxation_time_1e18_per_ohm_m_s": {"300 K": [0.015, 0.15, 1.5, 14], "600 K": [0.011, 0.11, 1.1, 10], "900 K": [0.0086, 0.086, 0.85, 8.1]}, "conductivity_over_relaxation_time_by_axis_1e18_per_ohm_m_s": {"a": {"300 K": [0.019, 0.19, 1.8, 17], "600 K": [0.013, 0.13, 1.3, 13], "900 K": [0.01, 0.1, 1.0, 9.7]}, "c": {"300 K": [0.0092, 0.092, 0.9, 7.7], "600 K": [0.0063, 0.063, 0.63, 5.8], "900 K": [0.005, 0.05, 0.5, 4.8]}}, "fermi_level_below_the_valence_band_top_eV": {"300 K": [-0.16, -0.1, -0.04, 0.04], "600 K": [-0.38, -0.26, -0.14, -0.01], "900 K": [-0.62, -0.44, -0.26, -0.07]}, "conductivity_mass_in_electron_masses": {"300 K": [1.8, 1.8, 1.8, 2.1], "600 K": [2.5, 2.5, 2.6, 2.7], "900 K": [3.3, 3.3, 3.3, 3.5]}, "seebeck_mass_in_electron_masses": {"300 K": [6.7, 6.7, 6.8, 6.9], "600 K": [5.8, 5.8, 5.7, 5.5], "900 K": [4.9, 4.9, 4.8, 4.7]}, "highest_power_factor_over_relaxation_time_1e10_W_per_m_K2_s": {"300 K": 36, "600 K": 48, "900 K": 48}, "doping_at_that_power_factor_per_cm3": {"300 K": 1e+21, "600 K": 1e+21, "900 K": 1e+21}, "seebeck_coefficient_at_that_power_factor_microvolt_per_K": {"300 K": 163, "600 K": 216, "900 K": 244}, "gap_of_these_bands_eV": 4.21}, "structure": {"cell": {"a": 6.251, "c": 15.628}, "sites": [["La", "12c", 0, 0, 0.1374], ["O", "18e", 0.2856, 0, 0.25]], "relaxed_in": "r²SCAN", "starting_structure": "a calculated one from the Alexandria database"}, "ground_state": {"method": "r²SCAN", "program": "dft", "energy_above_hull_meV_per_atom": 51, "magnetic_order": "none"}, "notes_on_the_results": {"notes": ["The bands have a gap of 4.21 eV, against a gap of 4.22 eV without spin–orbit coupling. r²SCAN puts empty f bands too low and filled ones too high, so these results would be unreliable if the narrow f bands of La lay near a band edge, which this calculation doesn't tell.", "Within 0.3 eV of their top, the valence bands have maxima at a point near k = (0, 0.57, 0.43) (6 valleys), at the zone-boundary point k = (0, 0.5, 1) (3 valleys, 0.12 eV lower), at a point near k = (0.26, 0.47, 0.5) (6 valleys, 0.14 eV lower) and at a point near k = (0, 0.32, 0.14) (6 valleys, 0.22 eV lower). Here k is in the reciprocal axes of the conventional cell. Valleys with a barrier of under 15 meV between them count as one.", "The highest power factor is sought among the dopings of 10¹⁷ to 10²¹ per cm³ that give the coefficient the carriers' own sign, and leave the Fermi level within 0.5 eV of the gap. At 300, 600 and 900 K it is still rising at one of those limits.", "The remaining notes are on the crystal's structure and ground state.", "The crystal lies 51 meV per atom above another structure of this formula, one from the Materials Project in space group P-3m1."]}, "run_times": {"this_property": ["r²SCAN+SOC single point with band energies, 3 runs (10 atoms, 4×4×4 k-mesh): from 6 s (bands at 32 k-points) to 42 s (bands at 151 k-points) on 16 vCPUs, summing to 56 s.", "BoltzTraP2, band interpolation and Boltzmann transport (10 atoms, 17 bands, 206 irreducible k-points): 10 s on 4 vCPUs (AMD EPYC).", "BoltzTraP2, band interpolation and search for valleys (10 atoms, 17 bands, 206 irreducible k-points): 3 s on 4 vCPUs (AMD EPYC).", "Together these used 16 vCPU-minutes."]}}